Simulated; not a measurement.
{"reaction": "[Co(H₂O)₆]²⁺ + C₆H₄NO₂⁻ ⇌ [Co(C₆H₄NO₂)(H₂O)₄]⁺ + 2 H₂O", "what": "Binding of C₆H₄NO₂⁻, to give Co(II) with 1 × picolinate, at a net charge of +1", "ligand": {"name": "picolinate", "as_a_neutral_molecule": "C₆H₅NO₂", "SMILES_without_its_movable_protons,_and_with_its_donors_numbered": "[n:1]1ccccc1C([O-:2])=[O:3]"}, "about": "An equilibrium in water at 25 °C and infinite dilution, of the sort that decides what wet etches, cleans and polishes dissolve and keep in solution. A complex here has one central atom, and is given in its lowest form found, with whatever number of bound waters that has. Ions and ligands are crossed to fill series, so many of these species would really precipitate, polymerise or react further, or form too slowly to be seen, and none of that is considered.", "series": ["Binding of C₆H₄NO₂⁻, to give M(II) with 1 × picolinate, at a net charge of +1", "Binding of L, with a charge of −1, to give Co(II) with 1 × L, at a net charge of +1", "Binding of C₆H₄NO₂⁻, to give Co(II) with n × picolinate, at a net charge of +2 − n"], "method": {"solvent": "There are two models of the water, both inside a continuum. The fuller one gives each solute 12 explicit outer waters, beyond any that are bound to its centre. The other has no outer waters. The continuum has no hydrogen bonds, and hydrates small or highly charged ions too weakly, so without outer waters a reaction that neutralises charge is often too favourable by many powers of ten.", "structures": "The learned potential OrbMol-v2, with a cheap continuum and corrections from DFT, searched the number of bound waters, the donors, the protons' places, the shape and the conformation. The lowest forms were then relaxed in B3LYP-D4 by PySCF, in C-PCM water with SMD's radii, with def2-SVP on H to F, def2-TZVP on heavier atoms (less the main groups' f functions), and diffuse functions on N, chalcogens and halogens. They were ranked by their free energy in ωB97M-V, the main method, less 8 kJ/mol for each bound water, which is our estimate of its gain from outer waters. The lowest was given outer waters, as were any close second and any likely form with one or two more bound waters, which may last only among outer ones. The lowest of those was then taken, by that method and the potential's vibrations, or by DFT's own where those were in doubt. It's used in every method. The model with no outer waters uses the form from which that cluster was begun, which needn't be its own lowest. Except under its clusters, a species is described below as it is with no outer waters.", "outer_waters": "The learned potential searched about 250 arrangements of the outer waters on that form, and B3LYP-D4 relaxed the whole of the likeliest cluster in which the solute keeps its protons and ligands. Its vibrations are from one-sided differences of DFT's forces, less the potential's estimate of their anharmonic error. A solute X has the chemical potential of X(H₂O)₁₂, less that of (H₂O)₁₂ at a twelfth of the liquid's concentration. One minimum so stands for the liquid's many arrangements. Bound waters may come off as it relaxes, which leaves more than 12 outer ones, and those further ones are subtracted at water's own chemical potential. The solute's conformation isn't searched again among the waters, so it may keep an inner hydrogen bond that they would really open. A free ligand, or an ion with only water's ligands, usually has the mean of two or three independent searches. Any CCSD(T) value with outer waters is ωB97M-V's, plus what CCSD(T) changes in the reaction without them, in which each proton is for this counted as H₃O⁺ less H₂O. There is none if a species has another form among the waters.", "free_energies": "All methods share the terms for nuclear motion: a rigid rotor with B3LYP-D4's unscaled harmonic vibrations, from differences of its forces, with Grimme's free-rotor entropy for modes under about 100 cm⁻¹. Small imaginary wavenumbers, which waters' nearly free turns often give, count as real. The terms include the spin's multiplicity and the symmetry number, which for a complex and its clusters is that of its donors on the nearest ideal polyhedron, halved if it's chiral and its ligand isn't. A linear complex has the whole molecule's, if that is larger. Other forms, conformers and orbital degeneracy aren't counted. Solutes are at 1 mol/L, and water is the pure liquid.", "energies": "Final energies are single points by PySCF, in the def2-TZVPD basis with density fitting, in SMD's continuum of water at 25 °C, with SMD18's radii for Br and I and at least 2 Å for each metal. Elements past Kr have def2's scalar-relativistic core potentials, and there is no other relativity, no spin–orbit coupling and no counterpoise correction. The second continuum is C-PCM, with 1.2 times the van der Waals radii (1.32 Å for H, and at least 2.4 Å for metals) and no surface tensions. The values in a vacuum are on the same structures. There most ions with two or more negative charges don't bind their last electrons, which only the basis holds in. Open shells are unrestricted. Several fillings of the centre's open shell were tried where its levels lie close.", "water": "With outer waters, a water molecule's chemical potential is the step from (H₂O)₁₂ to (H₂O)₁₃, by the means of about 16 searches of each. Without them, it's that of one molecule in the continuum, at 55.34 mol/L.", "properties": "Charges, spins and Wiberg's bond orders are of ωB97M-V's orbitals in SMD, in intrinsic atomic orbitals that are built on the free atoms' Hartree–Fock orbitals. The frontier levels are that calculation's too, where the lowest empty one is often a diffuse state, and the dipole is about the centre of mass.", "tests": "Of 464 species that were searched again with twice the starts, 13 came out over 14 kJ/mol lower with outer waters, which is 2.5 powers of ten in a constant, and 13 as much higher. The largest fall was 25 kJ/mol. Of 925 searches of outer waters on ions that had several, 1 ended over 25 kJ/mol above their middle one, or the lower of two. Such a stray is left out, but wouldn't be noticed in a complex with a ligand, which nearly always has only one. In 189 reactions with no outer waters, ωB97M-V/def2-QZVPPD was 2.9 kJ/mol from the main method on average (4.2% of their free energies' mean size). In 189 reactions with no outer waters, ωB97M-V by Psi4 was 0.9 kJ/mol from the main method on average (1.3% of their free energies' mean size).", "runs": "The runs below include those on rival forms, whose warnings needn't apply to the forms that are used."}, "results": [{"model": "with 12 outer waters", "equation": "[Co(H₂O)₆]²⁺ + C₆H₄NO₂⁻ ⇌ [Co(C₆H₄NO₂)(H₂O)₄]⁺ + 2 H₂O", "known_error": "Against 553 binding constants that were measured, or follow from measured constants, ωB97M-V's values with 12 outer waters were 2.5 powers of ten off on average (50% of their mean size), with a mean error of +1.8. The other methods' average misses were: PBE0-D3(BJ) 3.3, r²SCAN-D4 2.9, CCSD(T) 2.5 (on 131). Between like-charged cases that differ only in the ion or the ligand, the 2741 changes were off by 67% of their measured mean size, and 92% of the 1754 of a power of ten or more had the right sign. Within one oxidation state, the 2708 changes were off by 67% of their measured mean size, and 92% of the 1736 of a power of ten or more had the right sign. The check of ωB97M-V, whose marks were 2 powers of ten, 50% and 85%, was missed. For the 172 with a ligand that we class, like this one, as binding by two donors, the mean error was +2.3, with a standard deviation of 1.8. For the 137 with this case's charges, the mean error was +1.3, with a standard deviation of 2.0. For the 52 with this ion, the mean error was +2.8, with a standard deviation of 2.4. For the 3 with this ligand, the mean error was +1.9.", "scatter": "Independent searches of one solute's outer waters scatter by about 6 kJ/mol, which here is a standard deviation of about 1.3 in the value.", "log₁₀ K of binding": {"ωB97M-V": 10.3, "PBE0-D3(BJ)": 11.4, "r²SCAN-D4": 11.3}, "agreement": "The 3 methods agree in sign, and span 1.1, or 11% of ωB97M-V's value. They share the structures and the model of the water, whose errors aren't in that spread."}, {"model": "with no outer waters", "equation": "[Co(H₂O)₆]²⁺ + C₆H₄NO₂⁻ ⇌ [Co(C₆H₄NO₂)(H₂O)₄]⁺ + 2 H₂O", "known_error": "Against 553 binding constants that were measured, or follow from measured constants, ωB97M-V's values with no outer waters were 9.3 powers of ten off on average (185% of their mean size), with a mean error of +9.3. The other methods' average misses were: PBE0-D3(BJ) 10.0, r²SCAN-D4 10.1, LC-ωPBE-D3(BJ) 10.4, CCSD(T) 9.1 (on 188). Between like-charged cases that differ only in the ion or the ligand, the 2741 changes were off by 121% of their measured mean size, and 93% of the 1754 of a power of ten or more had the right sign. Within one oxidation state, the 2708 changes were off by 120% of their measured mean size, and 93% of the 1736 of a power of ten or more had the right sign. The check of ωB97M-V, whose marks were 2 powers of ten, 50% and 85%, was missed. For the 172 with a ligand that we class, like this one, as binding by two donors, the mean error was +9.8, with a standard deviation of 4.6. For the 137 with this case's charges, the mean error was +7.7, with a standard deviation of 4.2. For the 52 with this ion, the mean error was +7.8, with a standard deviation of 5.1. For the 3 with this ligand, the mean error was +7.0.", "log₁₀ K of binding": {"ωB97M-V": 12.8, "PBE0-D3(BJ)": 13.8, "r²SCAN-D4": 14.0, "LC-ωPBE-D3(BJ)": 14.6}, "agreement": "The 4 methods agree in sign, and span 1.8, or 14% of ωB97M-V's value. They share the structures and the model of the water, whose errors aren't in that spread.", "in_another_continuum": {"ωB97M-V in C-PCM": 17.1}}], "free_energy's_parts_kJ_per_mol": {"ωB97M-V energy in a vacuum": -824.0, "ωB97M-V SMD solvation": 761.7, "B3LYP-D4 nuclear motion, with spin and symmetry": -11.1, "total with no outer waters": -73.3, "ωB97M-V change to the model with outer waters": 14.7, "total with 12 outer waters": -58.6}, "species": [{"species": "[Co(H₂O)₆]²⁺", "spin": "quartet", "spins_tried": ["quartet"], "ωB97M-V_⟨S²⟩": 3.754, "coordination_number": 6, "shape": "octahedral", "bonds_to_the_centre": [{"donor": "H₂O", "B3LYP-D4_lengths_Å": [2.112, 2.113, 2.113, 2.126, 2.126, 2.126], "ωB97M-V_bond_orders": [0.16, 0.16, 0.16, 0.16, 0.16, 0.16]}], "ωB97M-V_charges_e": {"Co": 1.44, "H₂O, on average": 0.09}, "ωB97M-V_spin_on_the_centre": 2.8, "most_positive_proton": {"on": "O", "ωB97M-V_charge_e": 0.436, "B3LYP-D4_bond_length_Å": 0.971}, "ωB97M-V_levels_eV": {"highest filled": -10.672, "lowest empty": 0.311}, "ωB97M-V_dipole_D": 8.37, "ωB97M-V_SMD_solvation_energy_kJ_per_mol": -928.8, "B3LYP-D4_zero_point_energy_kJ_per_mol": 384.8, "B3LYP-D4_symmetric_stretch_of_the_bonds_to_the_centre_cm⁻¹": 346, "symmetry_number": 24, "searched": {"relaxations by the learned potential": 396, "constitutions ranked by DFT": 13, "forms that DFT began to relax": 12}, "other_forms": [{"form": "[Co(H₂O)₅]²⁺", "spin": "quartet", "shape": "trigonal bipyramidal", "donors": {"H₂O": 5}, "free_energy_above_it_with_no_outer_waters_kJ_per_mol": {"ωB97M-V": 27.5, "PBE0-D3(BJ)": 23.6, "r²SCAN-D4": 29.8, "LC-ωPBE-D3(BJ)": 21.7}}], "its_clusters_with_outer_waters": [{"hydrogen_bonds_given_to_the_outer_waters": 12, "hydrogen_bonds_taken_from_them": 6, "ωB97M-V_charge_on_them_e": 0.52, "B3LYP-D4_bonds_to_the_centre_Å": {"H₂O": [2.138, 2.142, 2.143, 2.153, 2.156, 2.156]}, "ωB97M-V_chemical_potential_less_that_with_no_outer_waters_kJ_per_mol": -12.3}, {"hydrogen_bonds_given_to_the_outer_waters": 12, "hydrogen_bonds_taken_from_them": 3, "ωB97M-V_charge_on_them_e": 0.63, "B3LYP-D4_bonds_to_the_centre_Å": {"H₂O": [2.072, 2.134, 2.137, 2.148, 2.15, 2.172]}, "ωB97M-V_chemical_potential_less_that_with_no_outer_waters_kJ_per_mol": -23.4}, {"hydrogen_bonds_given_to_the_outer_waters": 12, "hydrogen_bonds_taken_from_them": 4, "ωB97M-V_charge_on_them_e": 0.59, "B3LYP-D4_bonds_to_the_centre_Å": {"H₂O": [2.073, 2.13, 2.151, 2.156, 2.162, 2.167]}, "ωB97M-V_chemical_potential_less_that_with_no_outer_waters_kJ_per_mol": -14.9}]}, {"species": "C₆H₄NO₂⁻", "spin": "singlet", "ωB97M-V_most_negative_donor's_charge_e": -0.77, "ωB97M-V_levels_eV": {"highest filled": -9.471, "lowest empty": 0.878}, "ωB97M-V_dipole_D": 15.02, "ωB97M-V_SMD_solvation_energy_kJ_per_mol": -305.9, "B3LYP-D4_zero_point_energy_kJ_per_mol": 238.0, "symmetry_number": 1, "searched": {"relaxations by the learned potential": 176, "constitutions ranked by DFT": 1, "forms that DFT began to relax": 3}, "its_clusters_with_outer_waters": [{"hydrogen_bonds_given_to_the_outer_waters": 0, "hydrogen_bonds_taken_from_them": 5, "ωB97M-V_charge_on_them_e": -0.36, "ωB97M-V_chemical_potential_less_that_with_no_outer_waters_kJ_per_mol": -7.6}, {"hydrogen_bonds_given_to_the_outer_waters": 0, "hydrogen_bonds_taken_from_them": 6, "ωB97M-V_charge_on_them_e": -0.41, "ωB97M-V_chemical_potential_less_that_with_no_outer_waters_kJ_per_mol": -10.1}, {"hydrogen_bonds_given_to_the_outer_waters": 0, "hydrogen_bonds_taken_from_them": 5, "ωB97M-V_charge_on_them_e": -0.38, "ωB97M-V_chemical_potential_less_that_with_no_outer_waters_kJ_per_mol": -8.5}]}, {"species": "[Co(C₆H₄NO₂)(H₂O)₄]⁺", "spin": "quartet", "spins_tried": ["quartet"], "ωB97M-V_⟨S²⟩": 3.755, "coordination_number": 6, "shape": "octahedral", "opposite_each_other": ["H₂O and H₂O", "H₂O and carboxyl O of C₆H₄NO₂", "H₂O and ring N of C₆H₄NO₂"], "bonds_to_the_centre": [{"donor": "carboxyl O of C₆H₄NO₂", "B3LYP-D4_lengths_Å": [2.068], "ωB97M-V_bond_orders": [0.19]}, {"donor": "ring N of C₆H₄NO₂", "B3LYP-D4_lengths_Å": [2.101], "ωB97M-V_bond_orders": [0.21]}, {"donor": "H₂O", "B3LYP-D4_lengths_Å": [2.134, 2.138, 2.15, 2.153], "ωB97M-V_bond_orders": [0.15, 0.15, 0.15, 0.15]}], "ωB97M-V_charges_e": {"Co": 1.41, "C₆H₄NO₂": -0.76, "H₂O, on average": 0.09}, "ωB97M-V_spin_on_the_centre": 2.78, "most_positive_proton": {"on": "O", "ωB97M-V_charge_e": 0.433, "B3LYP-D4_bond_length_Å": 0.971}, "ωB97M-V_levels_eV": {"highest filled": -9.751, "lowest empty": 0.282}, "ωB97M-V_dipole_D": 19.97, "ωB97M-V_SMD_solvation_energy_kJ_per_mol": -411.4, "B3LYP-D4_zero_point_energy_kJ_per_mol": 500.4, "symmetry_number": 1, "searched": {"relaxations by the learned potential": 220, "constitutions ranked by DFT": 29, "forms that DFT began to relax": 9}, "other_forms": [{"form": "[Co(C₆H₄NO₂)(H₂O)₃]⁺", "spin": "quartet", "shape": "trigonal bipyramidal", "donors": {"ring N of C₆H₄NO₂": 1, "carboxyl O of C₆H₄NO₂": 1, "H₂O": 3}, "free_energy_above_it_with_no_outer_waters_kJ_per_mol": {"ωB97M-V": 19.1, "PBE0-D3(BJ)": 14.1, "r²SCAN-D4": 19.1, "LC-ωPBE-D3(BJ)": 12.8}}], "B3LYP-D4_harmonic_wavenumbers_cm⁻¹": "34 46 64 76 93 101 112 116 118 128 135 140 147 170 186 193 221 265 272 296 303 329 365 369 383 396 428 436 458 521 536 546 553 565 657 711 715 771 850 854 932 1005 1045 1045 1065 1106 1148 1196 1300 1338 1397 1467 1504 1581 1583 1585 1586 1622 1638 1659 3203 3208 3222 3231 3751 3752 3753 3756 3828 3829 3829 3832", "B3LYP-D4_atoms_Å": "Co 0.000 0.000 0.000; N -1.553 1.211 0.732; C -2.457 0.887 1.663; C -3.458 1.778 2.059; C -3.510 3.037 1.460; C -2.563 3.368 0.488; C -1.595 2.424 0.149; C -0.525 2.687 -0.898; O 0.297 1.728 -1.097; O -0.501 3.782 -1.484; H -2.376 -0.110 2.102; H -4.178 1.480 2.822; H -4.281 3.756 1.746; H -2.567 4.340 -0.006; O -1.360 -0.855 -1.434; O -0.301 -1.689 1.269; O 1.409 0.695 1.467; O 1.558 -1.051 -1.019; H -2.250 -0.469 -1.456; H -1.496 -1.814 -1.365; H -1.114 -2.195 1.108; H 0.416 -2.343 1.270; H 1.696 1.612 1.330; H 2.227 0.177 1.548; H 1.608 -2.007 -0.853; H 2.458 -0.717 -0.870", "its_clusters_with_outer_waters": [{"hydrogen_bonds_given_to_the_outer_waters": 8, "hydrogen_bonds_taken_from_them": 4, "ωB97M-V_charge_on_them_e": 0.3, "B3LYP-D4_bonds_to_the_centre_Å": {"carboxyl O of C₆H₄NO₂": [2.108], "ring N of C₆H₄NO₂": [2.116], "H₂O": [2.104, 2.117, 2.129, 2.203]}, "ωB97M-V_chemical_potential_less_that_with_no_outer_waters_kJ_per_mol": -29.0}], "the_first_cluster's_B3LYP-D4_atoms_Å": "Co 0.000 0.000 0.000; N -1.635 1.122 0.737; C -2.528 0.714 1.645; C -3.601 1.516 2.039; C -3.741 2.780 1.465; C -2.805 3.202 0.518; C -1.762 2.342 0.181; C -0.700 2.710 -0.832; O 0.194 1.825 -1.036; O -0.750 3.823 -1.393; H -2.379 -0.282 2.065; H -4.308 1.147 2.783; H -4.570 3.431 1.751; H -2.875 4.181 0.043; O -1.427 -0.926 -1.400; O -0.220 -1.713 1.202; O 1.395 0.687 1.437; O 1.460 -0.824 -1.311; H -1.664 -0.300 -2.132; H -0.969 -1.681 -1.839; H -1.043 -2.214 1.006; H 0.544 -2.345 1.159; H 1.752 1.602 1.323; H 2.181 0.104 1.549; H 1.276 -1.740 -1.614; H 2.432 -0.699 -1.193; O 2.379 2.645 -4.251; H 2.895 2.863 -5.041; H 1.687 3.354 -4.159; O 2.803 2.355 -1.535; H 1.840 2.153 -1.423; H 2.886 2.559 -2.491; O 0.603 -2.118 -5.012; H 1.417 -2.447 -5.421; H 0.809 -1.194 -4.725; O -1.739 0.809 -3.457; H -2.233 0.465 -4.216; H -0.784 0.708 -3.700; O 2.429 3.210 1.079; H 3.222 3.366 1.614; H 2.753 3.116 0.158; O 0.930 0.330 -3.857; H 1.168 0.043 -2.949; H 1.492 1.116 -4.056; O 3.574 -0.991 1.473; H 4.296 -0.917 2.115; H 3.921 -0.641 0.617; O 4.018 0.017 -0.995; H 4.696 -0.188 -1.655; H 3.667 0.925 -1.214; O 0.411 4.420 -3.777; H 0.041 4.186 -2.886; H 0.715 5.336 -3.690; O 2.018 -3.235 1.149; H 2.665 -2.495 1.251; H 2.198 -3.607 0.272; O 0.176 -2.925 -2.447; H 0.041 -3.876 -2.324; H 0.329 -2.780 -3.416; O -2.723 -2.581 0.399; H -2.819 -3.453 -0.013; H -2.502 -1.973 -0.341"}], "run_times": ["a search by a learned potential (OrbMol-v2, with a cheap continuum), with single points by B3LYP-D4 in C-PCM water in PySCF, 4 runs (3 to 22 atoms): 18 to 286 s each on 8 vCPUs (AMD EPYC, Intel Xeon).", "relaxation of the likeliest forms by B3LYP-D4 in C-PCM water, in PySCF, 2 runs (22 atoms): 819 to 1,046 s each on 8 vCPUs (AMD EPYC, Intel Xeon).", "a search by a learned potential (OrbMol-v2, with a cheap continuum), with single points and forces by B3LYP-D4 in C-PCM water in PySCF (22 atoms): 264 s on 8 vCPUs (AMD EPYC).", "relaxation of the likeliest forms by B3LYP-D4 in C-PCM water, in PySCF, 2 runs (3 to 13 atoms): 17 to 186 s each on 4 vCPUs (AMD EPYC).", "vibrations by B3LYP-D4 in C-PCM water, in PySCF, 2 runs (3 to 13 atoms): 5 to 374 s each on 4 vCPUs (AMD EPYC).", "def2-TZVPD single points in PySCF, in four functionals in SMD water, and in ωB97M-V also in C-PCM and a vacuum, 8 runs (3 to 23 atoms): 11 to 1,867 s each on 4 vCPUs (AMD EPYC, Intel Xeon).", "vibrations by B3LYP-D4 in C-PCM water, in PySCF, 4 runs (16 to 26 atoms): 251 to 1,409 s each on 16 vCPUs (AMD EPYC, Intel Xeon).", "a search of outer waters by a learned potential (OrbMol-v2, with a cheap continuum), 7 runs (49 to 62 atoms): 709 to 1,582 s each on 32 vCPUs (AMD EPYC, Intel Xeon).", "relaxation with outer waters by B3LYP-D4 in C-PCM water, in PySCF, 6 runs (49 to 55 atoms): 601 to 1,806 s each on 16 vCPUs (AMD EPYC, Intel Xeon).", "vibrations with outer waters by B3LYP-D4 in C-PCM water, in PySCF, 20 runs (49 to 62 atoms): 1,130 to 3,314 s each on 32 vCPUs (AMD EPYC, Intel Xeon).", "def2-TZVPD single points in PySCF, in three functionals in SMD water, 6 runs (49 to 55 atoms): 785 to 1,709 s each on 16 vCPUs (AMD EPYC, Intel Xeon).", "a search by a learned potential (OrbMol-v2, with a cheap continuum), with single points and forces by B3LYP-D4 in C-PCM water in PySCF (29 atoms): 1,683 s on 16 vCPUs (AMD EPYC).", "relaxation of the likeliest forms by B3LYP-D4 in C-PCM water, in PySCF (29 atoms): 3,509 s on 16 vCPUs (AMD EPYC).", "def2-TZVPD single points in PySCF, in four functionals in SMD water, and in ωB97M-V also in C-PCM and a vacuum, 2 runs (26 atoms): 849 to 1,044 s each on 8 vCPUs (AMD EPYC, Intel Xeon).", "relaxation with outer waters by B3LYP-D4 in C-PCM water, in PySCF (62 atoms): 1,964 s on 32 vCPUs (Intel Xeon).", "def2-TZVPD single points in PySCF, in three functionals in SMD water (62 atoms): 1,651 s on 32 vCPUs (AMD EPYC)."]}